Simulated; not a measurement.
{"material": "amorphous Ge₃₇Sb₂₂Te₄₁", "family": "selector and phase-change alloys", "design": {"base": "Te", "second": "Ge", "second_percent": 37, "third": "Sb", "third_percent": 22, "fourth": null, "fourth_percent": 0}, "nominal_atomic_percent": {"Ge": 37.0, "Sb": 22.0, "Te": 41.0}, "method": "One cell of this glass, which learned potentials quenched from the melt and DFT then relaxed. One cell's values scatter about the glass's. The melts were cooled under a load, which was chosen to bring six trial glasses near their measured densities. So fast a quench leaves more disorder than a real glass has, and the composition may really crystallise or unmix. VASP then calculated the cells in r²SCAN+rVV10 at one k-point, without spin. A cell counts as relaxed if no force is over 0.15 eV/Å. A learned potential proposes how the ions follow a strain or a field, and directions in which it slides are pinned. That can leave one cell's modulus a fifth too high. The moduli are Voigt's averages, an upper bound. Neighbours are counted within 0.4 Å of the sum of their covalent radii but not across four-membered rings, and their means are over the atoms. The mean bond length averages each kind of bond's median. The formation energy is from the elements' crystals and molecules, whose runs had their own cutoff and k-meshes, with no correction. The electrons' responses are plain r²SCAN's. The spectrum is of independent electrons on a finer mesh, with the empty bands raised by HSE06's shift. Tauc's line is fitted where α is 100,000 to 400,000 per cm. The index is at 1550 nm, from that spectrum alone. The index leaves out the defects' absorption, below the Tauc gap or under 0.25 eV in r²SCAN. A nearly gapless cell's index can be a fifth from the others'.", "check_against_measurements": {"summary": "Against measurements on chalcogenide films and glasses, this method's mean error, and its root-mean-square error in a change, were: density 3% low and 4% (32 cases, and 1 with no value); Young's modulus 14% low and 20% (32 cases); index 7% high and 11% (18 cases); dielectric constant κ 4% high and 24% (8 cases, and 2 with no value); Tauc gap 22% low and 29% (27 cases). Over amorphous materials of all sorts, they were 1% high and 2% for 50 bond lengths, and 1% high and 13% for 53 coordination numbers. Between like materials the Tauc gap did no better than predicting no change. There were too few cases to judge dielectric constant κ. No formation energy or thermal conductivity was compared.", "properties": {"density": {"bar": "met", "least_change_taken_as_resolved": "10%"}, "Young's modulus": {"bar": "missed, with an error in a change of 20%, against a bar of 13% and 44% for predicting no change", "least_change_taken_as_resolved": "22%"}, "refractive index": {"bar": "missed, with an error in a change of 11%, against a bar of 3.5% and 22% for predicting no change", "least_change_taken_as_resolved": "13%"}, "mean bond length": {"bar": "missed, with an error in a change of 2.7% among films, against a bar of 2% and 22% for predicting no change", "least_change_taken_as_resolved": "4%"}, "mean coordination number": {"bar": "missed, with an error in a change of 13% (15% among films), against a bar of 10% and 69% for predicting no change", "least_change_taken_as_resolved": "17%"}}, "failed": {"Tauc gap, between like materials": "an error in a change of 29%, against a bar of 9% and 24% for predicting no change"}}, "atoms_in_the_cell": {"Ge": 37, "Sb": 22, "Te": 41}, "density_g_per_cm3": 5.759, "youngs_modulus_gpa": 33.626, "mean_coordination": 3.16, "mean_bond_length_angstrom": 2.717, "formation_energy_ev_per_atom": 0.064, "refractive_index": 5.206, "bulk_modulus_gpa": 24.117, "shear_modulus_gpa": 13.263, "hse06_gap_between_levels_at_gamma_ev": 0.344, "failures": ["It gave no response to a field. Its gap in r²SCAN is under 0.25 eV, which is too narrow for a finite field."], "structure_from_the_learned_potential": {"cubic_cell_side_angstrom": 14.603, "positions_angstrom": {"Ge": [[3.987, 6.078, 4.114], [7.295, 14.079, 5.453], [2.755, 10.859, 9.069], [7.783, 8.996, 13.104], [5.816, 0.535, 2.029], [11.017, 2.448, 1.913], [1.733, 14.356, 1.632], [5.274, 4.725, 12.443], [3.93, 12.044, 4.793], [6.093, 8.391, 0.258], [8.555, 10.84, 7.769], [3.57, 7.868, 14.584], [5.538, 7.836, 5.125], [13.42, 10.07, 9.903], [9.452, 14.471, 8.835], [8.119, 1.092, 7.15], [4.883, 9.854, 3.792], [10.553, 9.91, 6.656], [3.508, 14.452, 9.972], [5.421, 12.864, 0.713], [0.073, 11.997, 5.483], [14.121, 11.986, 11.241], [12.96, 2.249, 3.452], [1.901, 5.206, 12.759], [10.235, 11.603, 11.265], [9.171, 11.096, 13.442], [8.74, 5.379, 0.02], [6.193, 2.019, 8.527], [10.222, 11.295, 1.061], [12.289, 9.91, 3.204], [7.256, 8.904, 8.578], [10.705, 7.445, 6.745], [9.07, 2.278, 3.381], [7.56, 6.465, 5.607], [6.297, 12.533, 10.865], [0.534, 0.936, 3.513], [8.517, 12.364, 9.662]], "Sb": [[3.714, 13.576, 13.033], [13.213, 12.499, 3.215], [10.5, 0.97, 14.383], [1.006, 5.113, 1.812], [12.603, 2.475, 8.877], [9.196, 1.142, 11.129], [9.319, 3.139, 5.886], [3.319, 4.292, 9.468], [0.575, 11.169, 13.538], [12.393, 3.453, 13.205], [9.755, 10.396, 4.146], [10.872, 12.988, 4.94], [12.084, 14.21, 8.629], [14.476, 8.318, 6.894], [7.107, 11.449, 5.645], [12.953, 10.849, 7.354], [6.797, 3.12, 2.255], [0.912, 14.031, 13.73], [12.862, 6.235, 12.364], [12.046, 13.598, 11.478], [0.105, 5.117, 10.505], [0.629, 3.965, 5.918]], "Te": [[11.118, 9.19, 10.682], [3.829, 5.204, 0.393], [2.519, 12.026, 2.416], [9.889, 6.572, 4.389], [6.579, 10.486, 1.839], [12.654, 6.206, 7.894], [11.174, 4.974, 1.082], [14.26, 2.26, 11.181], [10.305, 3.578, 10.188], [8.585, 6.615, 8.161], [7.833, 2.991, 14.112], [1.07, 13.058, 9.392], [0.203, 7.075, 14.237], [0.896, 14.481, 5.906], [12.062, 13.233, 0.392], [2.126, 10.471, 6.271], [7.362, 6.675, 1.828], [3.655, 1.719, 7.822], [6.289, 9.486, 10.981], [8.844, 6.701, 12.382], [5.041, 0.459, 4.546], [4.856, 12.649, 8.446], [13.341, 4.835, 3.915], [6.158, 4.519, 9.417], [3.662, 6.755, 11.394], [0.77, 8.387, 10.016], [3.33, 2.846, 11.911], [11.868, 1.525, 5.727], [11.89, 9.266, 0.734], [4.886, 8.37, 7.62], [8.862, 14.229, 3.241], [14.014, 8.191, 4.023], [6.324, 0.894, 10.922], [2.317, 6.148, 6.329], [7.632, 13.216, 13.637], [3.608, 1.492, 0.928], [0.067, 2.919, 0.303], [2.267, 2.941, 3.809], [3.168, 10.874, 12.413], [2.987, 8.308, 2.66], [6.4, 4.137, 5.404]]}}, "structure_relaxed_by_dft": {"cubic_cell_side_angstrom": 14.511, "positions_angstrom": {"Ge": [[3.939, 6.218, 4.092], [7.219, 13.869, 5.379], [2.95, 10.496, 8.954], [7.455, 9.15, 12.93], [5.904, 0.473, 1.95], [10.98, 2.327, 1.797], [1.732, 14.318, 1.586], [5.4, 4.861, 12.66], [3.581, 12.418, 4.941], [6.126, 8.427, 0.401], [8.408, 10.364, 7.95], [3.652, 7.831, 0.187], [5.455, 7.915, 5.288], [13.325, 9.965, 9.887], [9.38, 14.389, 8.713], [7.98, 1.028, 7.039], [5.009, 10.163, 4.134], [10.49, 9.732, 6.739], [3.344, 14.266, 9.859], [5.177, 12.735, 0.711], [0.054, 11.633, 5.366], [13.99, 11.888, 11.251], [12.905, 2.12, 3.383], [1.98, 5.185, 12.714], [10.205, 11.55, 11.178], [9.042, 11.055, 13.284], [8.793, 5.493, 14.057], [6.015, 1.918, 8.403], [10.064, 11.145, 1.025], [12.162, 9.779, 3.197], [7.318, 8.441, 9.199], [10.736, 7.301, 6.541], [9.045, 2.275, 3.32], [7.54, 6.508, 5.451], [6.43, 12.567, 10.665], [0.599, 0.909, 3.509], [8.581, 12.222, 9.486]], "Sb": [[3.542, 13.292, 12.878], [13.064, 12.416, 3.048], [10.031, 0.829, 14.351], [1.025, 5.306, 1.857], [12.472, 2.522, 8.803], [9.076, 1.085, 11.096], [9.187, 3.12, 5.855], [3.552, 4.559, 9.475], [0.181, 11.154, 13.732], [12.452, 3.429, 13.136], [9.644, 10.272, 4.253], [10.844, 12.871, 4.881], [12.013, 14.15, 8.521], [14.388, 8.258, 6.971], [7.101, 11.248, 5.776], [12.778, 10.922, 7.41], [6.761, 3.17, 2.138], [0.798, 14.006, 13.643], [12.908, 6.147, 12.191], [11.955, 13.595, 11.387], [0.345, 5.07, 10.398], [0.579, 3.917, 5.844]], "Te": [[11.06, 9.097, 10.769], [3.993, 5.188, 0.576], [2.695, 12.056, 2.362], [9.842, 6.627, 4.119], [6.577, 10.587, 1.948], [12.608, 6.115, 7.85], [11.15, 4.858, 0.893], [14.446, 2.217, 10.838], [10.273, 3.557, 10.326], [8.692, 6.333, 7.838], [7.646, 3.028, 13.875], [1.107, 12.704, 9.288], [0.302, 7.207, 14.077], [1.037, 14.127, 5.809], [11.868, 13.144, 0.315], [2.225, 10.178, 6.269], [7.548, 6.604, 1.699], [3.426, 1.778, 7.856], [5.718, 9.957, 11.158], [8.202, 6.987, 11.612], [5.003, 0.45, 4.444], [4.876, 12.581, 8.332], [13.224, 4.752, 3.796], [6.381, 4.354, 9.354], [3.804, 6.845, 11.395], [0.832, 8.345, 9.989], [3.518, 2.949, 11.855], [11.817, 1.45, 5.644], [11.616, 9.019, 0.74], [5.004, 8.078, 7.872], [8.771, 14.109, 3.186], [13.98, 8.095, 4.013], [6.198, 0.893, 10.846], [2.165, 6.181, 6.228], [7.426, 13.124, 13.381], [3.639, 1.467, 0.867], [0.402, 3.127, 0.098], [2.283, 2.989, 3.741], [2.785, 10.571, 12.732], [3.022, 8.405, 2.751], [6.38, 4.161, 5.289]]}}, "run_times": ["melt and quench on a learned NEP in LAMMPS, and an anneal on PET-MAD-S 1.6, 6 runs (100 atoms): 711 to 1,038 s each on 4 vCPUs (AMD EPYC, Intel Xeon).", "r²SCAN+rVV10 relaxation in VASP, 6 runs (100 atoms): 611 to 2,113 s each on 16 vCPUs (AMD EPYC).", "r²SCAN response to a field in VASP, 2 runs (100 atoms): 2,716 to 3,022 s each on 16 vCPUs (AMD EPYC, Intel Xeon).", "r²SCAN+rVV10 force constants in VASP (100 atoms): 469 s on 16 vCPUs (AMD EPYC).", "r²SCAN+rVV10 elastic constants in VASP, 6 runs (100 atoms): 765 to 2,398 s each on 16 vCPUs (AMD EPYC, Intel Xeon).", "HSE06 levels in VASP, 4 runs (100 atoms): 157 to 209 s each on 16 vCPUs (AMD EPYC, Intel Xeon).", "r²SCAN optical spectrum in VASP, 4 runs (100 atoms): 608 to 692 s each on 16 vCPUs (AMD EPYC).", "r²SCAN response to a field in VASP, with no result, 2 runs: 73 to 99 s each on 16 vCPUs (AMD EPYC, Intel Xeon)."]}